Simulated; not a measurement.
{"formula": "Sr2ScBi2", "space_group": "Ibam", "property": "refractive index and optical absorption", "method": {"name": "r²SCAN+rVV10 by independent particles, moved to HSE06's gap, without excitons, local fields, phonons or spin–orbit coupling", "program": "dft", "known_error": "We have no test on magnets, and in our tests on 54 other crystals with direct gaps over 1.2 eV, it missed the refractive index measured below the gap by 3% on average."}, "notes": ["In a magnet one shift for all transitions is crude, and those within an ion's own shell, which colour many such crystals, are missing. If p, d or f levels of Bi form a band edge, spin–orbit coupling mixes them, which can brighten a weak or forbidden transition, though not one that parity forbids, and can shrink the spread between polarisations.", "The onsets share the error of HSE06's gap. We have no test on such magnets, and in our tests on 44 magnetic insulators of 3d metals HSE06 missed the measured gap by 0.7 eV on average.", "The remaining notes are on the crystal's structure and ground state.", "Without spin–orbit coupling, the gap in r²SCAN+rVV10 of a compound of Pb, Bi or Po can be far wider than the real one, as it is in PbTe and Bi₂Te₃.", "r²SCAN+rVV10 can choose the wrong magnetic order, or give one to a crystal that really has none."], "structure": {"cell": {"a": 7.643, "b": 13.95, "c": 6.801}, "sites": [["Sr", "8j", 0.1767, 0.3546, 0], ["Sc", "4a", 0, 0, 0.25], ["Bi", "8j", 0.2351, 0.1151, 0]], "relaxed_in": "r²SCAN+rVV10", "starting_structure": "a calculated one from the Alexandria database"}, "values": {"refractive_index_at_long_wavelengths": 3.23, "electronic_permittivity": 10.4, "refractive_index_at_589_nm": 3.33, "refractive_index_at_589_nm_by_polarisation": {"along a": 3.43, "along b": 3.28, "along c": 3.39}, "birefringence_at_long_wavelengths": 0.275, "birefringence_at_589_nm": 0.155, "abbe_number": null, "onset_of_direct_absorption_at_1_per_μm_eV": 0.84, "onset_above_band_gap_eV": 0.32, "onset_of_direct_absorption_at_10_per_μm_eV": 1.35, "direct_absorption_at_589_nm_per_μm": 14, "efficiency_of_an_ideal_solar_cell_0.5_μm_thick_by_direct_absorption_percent": 12.1}, "ground_state": {"method": "r²SCAN+rVV10", "program": "dft", "energy_above_hull_meV_per_atom": 62, "magnetic_order": "antiferromagnetic"}, "notes_on_the_results": {"notes": ["Every transition is moved up by 0.38 eV, which makes the least direct gap 0.84 eV, as in HSE06. The band gap in HSE06 is 0.52 eV, and without phonons nothing is absorbed between the two.", "The transition across r²SCAN+rVV10's least direct gap is weak: its Kane energy 2|p|²/m is 0.09 eV, as a mean over polarisations (0.27 along a, 0.00 along b and 0.00 along c). The first transition at that point whose mean Kane energy is 1 eV or more lies 2.13 eV higher.", "Some polarisation reaches 1 per μm at 0.84 eV, and at 0.94 eV all of them do, a spread of 0.10 eV. By axis, it is first reached at 0.84 eV along a, 0.94 eV along b and 0.94 eV along c.", "Up to 8 eV, the mean ε₂, smoothed by 0.1 eV, has a peak of 13 at 3.6 eV.", "Light of 589 nm lies above the direct gap, so the index there is the real part of a complex one, which we haven't tested and which can change fast with the wavelength. The mean index doesn't rise from 656 nm to 486, where it is 3.49 and 3.46, so it has no Abbe number.", "Sunlight (AM1.5G) offers 66.3 mA/cm² above the band gap of 0.52 eV, of which a film 500 nm thick on a mirror, with no reflection at its front, absorbs 52.2 by direct transitions. With only the radiative loss of a perfect absorber with that gap, a film's efficiency would be 12.1%."]}, "run_times": {"this_property": ["HSE06 single point with band energies, 3 runs (20 atoms, 12 k-points, spin-polarised): from 53 s (bands at 11 k-points) to 68 s (bands at 12 k-points) on 32 vCPUs (AMD EPYC), summing to 3.0 min.", "r²SCAN+rVV10 single point with independent-particle optics (20 atoms, 60 k-points, 30-point k-mesh for the optics, 305 bands, k·p interpolation between the k-points, spin-polarised): 1.9 min on 16 vCPUs (AMD EPYC).", "r²SCAN+rVV10 single point with independent-particle optics (20 atoms, 60 k-points, 1 k-point for the optics, 88 empty bands, spin-polarised): 61 s on 16 vCPUs (AMD EPYC).", "Together these used 2.4 vCPU-hours."]}}